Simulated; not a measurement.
{"formula": "SrNbAsO6", "space_group": "P312", "property": "Pockels effect", "method": {"name": "r²SCAN perturbation theory for χ⁽²⁾, the Raman tensors, the Born charges and the vibrations at Γ, in a clamped cell at 0 K and at low optical frequency", "program": "The DFT code, with our own scripts for combining those by Veithen, Gonze and Ghosez's formula", "known_error": "In our tests on ten bulk crystals with gaps over 1.5 eV in r²SCAN, a main entry was typically 16% from the measured one and 0.6 to 1.3 times it, but three or four times off against films of AlN and GaN, and other entries were rougher."}, "notes": ["r is in Voigt's notation, with x along a and z along c. Symmetry gives the entries that aren't listed, and all change sign in the inverted crystal.", "Each largest value is over all polarisations of the light and directions of the field. The field's sense, which isn't given, is the one that makes r positive, and its parts' signs follow that.", "A field E changes the refractive index n by −n³rE/2.", "The remaining notes are on the crystal's structure and ground state.", "The gap in r²SCAN is typically 20 to 30% too narrow, by our tests."], "structure": {"cell": {"a": 5.134, "c": 5.333}, "sites": [["Sr", "1a", 0, 0, 0], ["Nb", "1d", "1/3", "2/3", 0.5], ["As", "1f", "2/3", "1/3", 0.5], ["O", "6l", 0.3944, 0.0215, 0.3022]], "relaxed_in": "r²SCAN", "starting_structure": "a calculated one from the Alexandria database"}, "values": {"largest_r_pm_per_V": 5.01, "largest_n3r_pm_per_V": 42.8, "largest_n3r_over_the_permittivity_along_the_field_pm_per_V": 2.58, "of_the_largest_r": {"light_polarised": "at θ = 85° from z and φ = 0° from x", "field": "at θ = 90° from z and φ = 90° from x", "electrons_part_pm_per_V": 0.81, "ions_part_pm_per_V": 4.19, "clamped_permittivity_along_the_field": 16.6, "vibrations_that_give_most": [{"frequency_cm-1": 291, "part_pm_per_V": 1.59, "kinetic_energy": "63% on O and 36% on Nb"}, {"frequency_cm-1": 465, "part_pm_per_V": 1.27, "kinetic_energy": "93% on O"}, {"frequency_cm-1": 361, "part_pm_per_V": 0.87, "kinetic_energy": "59% on As, 26% on O and 15% on Nb"}]}, "r_pm_per_V": {"r22": -4.96, "r41": -0.48}, "electrons_parts_pm_per_V": {"r22": -0.82, "r41": 0.0}, "ions_parts_pm_per_V": {"r22": -4.14, "r41": -0.48}, "refractive_indices_for_light_polarised": {"across c": 2.046, "along c": 1.73}}, "ground_state": {"method": "r²SCAN", "program": "dft", "energy_above_hull_meV_per_atom": 71, "magnetic_order": "none"}, "notes_on_the_results": {"notes": ["The electrons' response keeps r²SCAN's own gap, which is about 2.9 eV on its k-mesh, though a mesh can miss the band edges. The cell is clamped, as above its acoustic resonances, so the part that a piezoelectric strain adds is left out.", "The product n³r is largest for about the same light and field as r.", "The ratio of n³r to the clamped permittivity along the field is largest for about the same light and field as r."]}, "run_times": {"this_property": ["r²SCAN DFPT Raman tensors and χ⁽²⁾ with their ground state (9 atoms, 5×5×5 k-mesh, further k-points of its own for the field's response): 41 s on 16 vCPUs (Intel Xeon).", "r²SCAN DFPT Γ-point phonons, permittivity and Born charges with their ground state (9 atoms, 150 k-points, further k-points of its own for the field's response): 33 s on 16 vCPUs (Intel Xeon).", "Together these used 20 vCPU-minutes."]}}